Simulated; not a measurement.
{"series": "Co(tmeda)Cl2* (tmeda is tetramethylethylenediamine, C6H16N2), on the clean faces of conductors", "what_changes": "the face", "about": "These values are gathered from the members' own records, and the series may have further members that aren't given here. A pair of members is compared in the methods that have both. The methods disagree on it if two put it in opposite orders, each by more than any stated margin, and it's otherwise too close to tell if one is within that margin. Signs are counted likewise. A percentage is null where the mean size is within the margin. Agreement between methods doesn't show that they're right.", "quantities": [{"quantity": "the energy of Co(tmeda)Cl2(g) → Co(tmeda)Cl2*, in eV", "methods_and_checks": ["Plane-wave PAW DFT. rev-vdW-DF2 made the structures and vibrations, from starts that learned potentials proposed, and r²SCAN+rVV10, optB88-vdW and RPBE are single points on those structures. optB88-vdW is close kin to rev-vdW-DF2, so their agreement shows little, and RPBE has no dispersion, so it binds large fragments too weakly. A star marks what is adsorbed. Each fragment is alone in its cell on a clean face, where a film that grows is crowded and rough. Energies are electronic, with no zero-point energy unless they say so. Against 9 binding energies of H, O and small molecules on Ru, Rh and Ir, derived from measurements, the mean absolute error was 0.33 eV (29% of the mean size) in rev-vdW-DF2, 0.49 (43%) in r²SCAN+rVV10, 0.33 (29%) in optB88-vdW and 0.29 (25%) in RPBE. In rev-vdW-DF2, all of them were too strong. RPBE's error is mostly that of NH₃ and two alkanes, which it binds too weakly or not at all. In rev-vdW-DF2, 7 differences between them of over 0.2 eV (0.61 on average) were 25% off, and 100% had the right sign. So rev-vdW-DF2 missed our pass mark (0.2 eV and 25%, with differences under 50% off and 85% right in sign). Trends between faces are barely tested. No measured case had a halogen, a precursor or a large ligand, or was on Mo or a compound. In all 26 whole reactions that were checked against tabulated enthalpies (of metal halides, carbonyls and RuO₄), all four methods put the way from the gaseous precursor to the film too far uphill, by a mean 1.6 to 1.9 eV a molecule (47% to 57% of the mean size). Their spread doesn't show this error, and how it's shared among the steps is unknown."], "members": [{"member": "Co(0001)", "note": "It is 1.76 eV higher in rev-vdW-DF2 in the lowest pose found with no bond past the usual limit. In DFT 1 of its 4 starts didn't stay whole, and the lowest of those became Co(tmeda)* + 2 Cl*, so this minimum may be a high and short-lived one, whose energy is no guide to how strongly the face binds it.", "rev-vdW-DF2": -3.11, "r²SCAN+rVV10": -3.31, "optB88-vdW": -3.1, "RPBE": -0.66}, {"member": "CoAl(110)", "note": "It has a moment, but r²SCAN+rVV10 would make the whole slab a magnet. So that method ran without spin, and its energy includes rev-vdW-DF2's change with spin, of -0.65 eV. It has a moment in RPBE that differs from rev-vdW-DF2's by over 2 μB, so that energy may include the slab's own magnetism. The solid metal has r²SCAN+rVV10's own change with spin, which is larger than rev-vdW-DF2's. So no energy against it is given in that method where the surface takes rev-vdW-DF2's. In DFT 2 of its 5 starts didn't stay whole, and the lowest of those became Co(tmeda)Cl* + Cl*, so this minimum may be a high and short-lived one, whose energy is no guide to how strongly the face binds it.", "rev-vdW-DF2": -2.05, "optB88-vdW": -2.04, "RPBE": -0.16}, {"member": "CoSi(100)", "note": "It has a moment, but r²SCAN+rVV10 would make the whole slab a magnet. So that method ran without spin, and its energy includes rev-vdW-DF2's change with spin, of -0.00 eV.", "rev-vdW-DF2": -3.72, "r²SCAN+rVV10": -3.18, "optB88-vdW": -3.66, "RPBE": -1.14}, {"member": "CoSi₂(110)", "note": "In DFT 1 of its 5 starts didn't stay whole, and the lowest of those became Co(tmeda)Cl* + Cl*, so this minimum may be a high and short-lived one, whose energy is no guide to how strongly the face binds it.", "rev-vdW-DF2": -2.45, "r²SCAN+rVV10": -1.88, "optB88-vdW": -2.43, "RPBE": -0.07}, {"member": "CoSi₂(111)", "note": "In DFT 2 of its 6 starts didn't stay whole, and the lowest of those became Co(tmeda)Cl* + Cl*, so this minimum may be a high and short-lived one, whose energy is no guide to how strongly the face binds it.", "rev-vdW-DF2": -2.35, "r²SCAN+rVV10": -2.3, "optB88-vdW": -2.35, "RPBE": -0.3}], "agreement": {"margin": 0.05, "all methods but RPBE": {"on_each_member's_sign": {"agree": 5, "disagree": 0}, "on_each_pair's_order": {"agree": 8, "disagree": 2}}, "all methods": {"on_each_member's_sign": {"agree": 5, "disagree": 0}, "on_each_pair's_order": {"agree": 7, "disagree": 3}}, "optB88-vdW against rev-vdW-DF2": {"on_each_member's_sign": {"agree": 5, "disagree": 0}, "on_each_pair's_order": {"agree": 10, "disagree": 0}, "mean_difference": 0.02, "mean_absolute_difference_as_percent_of_the_mean_size": 0.7, "mean_absolute_difference_in_changes_between_members_as_percent_of_their_mean_size": 3.2}, "r²SCAN+rVV10 against rev-vdW-DF2": {"on_each_member's_sign": {"agree": 4, "disagree": 0}, "on_each_pair's_order": {"agree": 4, "disagree": 2}, "mean_difference": 0.24, "mean_absolute_difference_as_percent_of_the_mean_size": 11.7, "mean_absolute_difference_in_changes_between_members_as_percent_of_their_mean_size": 58.7}, "RPBE against rev-vdW-DF2": {"on_each_member's_sign": {"agree": 5, "disagree": 0}, "on_each_pair's_order": {"agree": 8, "disagree": 2}, "mean_difference": 2.27, "mean_absolute_difference_as_percent_of_the_mean_size": 83.0, "mean_absolute_difference_in_changes_between_members_as_percent_of_their_mean_size": 43.4}}}]}